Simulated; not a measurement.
{"material": "amorphous Al₀.₉Mg₀.₁O₁.₄₅ on InP", "family": "amorphous insulators on silicon, germanium and other cubic channels", "design": {"channel": "InP", "host": "Al", "guest": "Mg", "share": 0.1, "nitrogen": 0}, "what": "one cell of amorphous Al₀.₉Mg₀.₁O₁.₄₅", "formula": "Al46Mg5O74", "method": "Quenched from the melt with the learned potential PET-MAD, which also gave the vibrations, and relaxed with its cell in r²SCAN (our DFT code). The gap with vibrations is from one snapshot, so its difference from the gap at rest is noisy. A gap is at Γ. It passes over one filled level for every 20 anions, and up to as many empty ones that are spread over fewer than ten atoms. Our DFT code is version 0.2.0, and VASP is version 6.6.1, in our patched build r10. PET-MAD gives forces in two ways, as the gradient of its energy and by a quicker direct prediction, which needn't agree with it. This cell was quenched with the gradient, and the glasses in the method's own check against measurements with the direct forces. The optical permittivity is from r²SCAN in VASP.", "check_against_measurements": {"summary": "This method failed its check, against internal photoemission from one group on 12 channels and photoemission from seven groups on silicon. Between channels, a change in the insulator's conduction edge over the channel's valence edge was 0.68 eV off (root mean square), where 0.5 was allowed and predicting no change gives 0.70. A change of insulator was 0.69 eV off for electrons, against 0.64, and 0.87 for holes, against 0.92. Without silica, both were about twice as far off as predicting no change. Against internal photoemission, the conduction edges of insulators other than silica lay 0.5 eV too low on silicon, on average, and 0.5 eV too high on germanium. Barriers for holes were 0.7 eV too high on average, and Al₂O₃'s and HfO₂'s on silicon 0.9 to 2.3 eV too high. Nine of the alloy channels weren't compared, SiGe among them. The channel's gap, which the barrier for electrons subtracts, is unchecked, as are the density, the permittivity and the bonds.", "properties": {}}, "caveats": ["By our own rule, a cell is partly crystallised if its cations' strongest Bragg peak is over half a perfect crystal's. Glassy ones have 0.15 to 0.4 of it, and some lie between.", "The hybrid's gaps of these glasses can miss those of real films by about 2 eV either way. Silica's is 9.9 eV against a measured 8.9 (Afanas'ev and Stesmans, 2000)."], "quench_ps": 13.8, "partly_crystallised": false, "density_g_cm3": 3.049, "optical_permittivity_zz": 2.732, "gap_ev": {"r2scan": 4.459, "hse06": 5.528, "dielectric_dependent_pbe0": 7.437, "dielectric_dependent_pbe0_with_vibrations": 7.075}, "cations": {"Al": {"anions_around": 4.543, "median_bond_angstrom": 1.807}, "Mg": {"anions_around": 5.2, "median_bond_angstrom": 2.074}}, "largest_force_left_ev_angstrom": 0.053, "structure_from_learned_potential": {"lattice_angstrom": [[11.146, 0.0, 0.0], [0.0, 11.146, 0.0], [0.0, 0.0, 11.146]], "sites_fractional": [["O", 0.1734, 0.4691, 0.3075], ["O", 0.6717, 0.8634, 0.3207], ["Al", 0.5198, 0.4301, 0.3489], ["O", 0.8904, 0.2211, 0.5703], ["Al", 0.9127, 0.398, 0.014], ["O", 0.7778, 0.6286, 0.3447], ["O", 0.6611, 0.0761, 0.9239], ["Al", 0.8574, 0.3592, 0.6563], ["Al", 0.7153, 0.2912, 0.2093], ["O", 0.4136, 0.2102, 0.5261], ["O", 0.4988, 0.6298, 0.6016], ["O", 0.2061, 0.3885, 0.5769], ["Al", 0.927, 0.2131, 0.4031], ["Al", 0.1427, 0.6217, 0.3447], ["O", 0.3359, 0.9887, 0.4097], ["Al", 0.7666, 0.815, 0.8612], ["O", 0.3205, 0.8598, 0.1557], ["Mg", 0.6534, 0.8025, 0.1369], ["O", 0.9913, 0.0674, 0.418], ["Al", 0.0073, 0.7969, 0.8757], ["O", 0.8102, 0.7147, 0.1085], ["O", 0.9361, 0.9808, 0.6607], ["O", 0.3966, 0.3037, 0.0055], ["Al", 0.2692, 0.5756, 0.8993], ["O", 0.5546, 0.9533, 0.1027], ["O", 0.3804, 0.113, 0.1965], ["Al", 0.113, 0.9546, 0.6978], ["O", 0.623, 0.5435, 0.9887], ["O", 0.0051, 0.6628, 0.2802], ["O", 0.243, 0.2287, 0.3895], ["O", 0.0382, 0.6906, 0.9891], ["Al", 0.6837, 0.197, 0.8252], ["Al", 0.9738, 0.2123, 0.1098], ["O", 0.6233, 0.1333, 0.6806], ["O", 0.0288, 0.2094, 0.2494], ["O", 0.4223, 0.5346, 0.879], ["Al", 0.1403, 0.3123, 0.2978], ["Al", 0.9028, 0.9507, 0.086], ["O", 0.5222, 0.683, 0.1671], ["O", 0.2807, 0.7319, 0.573], ["Al", 0.8911, 0.6283, 0.9863], ["O", 0.8451, 0.4823, 0.9042], ["Al", 0.2618, 0.8592, 0.4708], ["Mg", 0.168, 0.0761, 0.4265], ["O", 0.2167, 0.1481, 0.9607], ["O", 0.0826, 0.7948, 0.7271], ["Al", 0.2228, 0.3186, 0.9973], ["O", 0.6883, 0.8812, 0.7393], ["Al", 0.42, 0.2672, 0.1588], ["O", 0.47, 0.7857, 0.7999], ["Al", 0.5773, 0.4927, 0.6396], ["O", 0.4315, 0.4659, 0.1932], ["Al", 0.538, 0.6544, 0.8913], ["Al", 0.7098, 0.0376, 0.3352], ["O", 0.716, 0.7003, 0.5491], ["O", 0.0982, 0.5942, 0.5103], ["O", 0.4206, 0.1876, 0.7946], ["O", 0.0148, 0.8884, 0.1758], ["O", 0.6306, 0.6062, 0.7691], ["O", 0.0132, 0.3951, 0.6908], ["O", 0.6109, 0.3303, 0.8746], ["Al", 0.3817, 0.7326, 0.2238], ["Al", 0.5877, 0.7525, 0.6605], ["O", 0.6493, 0.4372, 0.2357], ["O", 0.2452, 0.3162, 0.1659], ["O", 0.7177, 0.4224, 0.6941], ["Al", 0.0411, 0.443, 0.5302], ["Al", 0.4363, 0.3581, 0.8587], ["O", 0.9159, 0.5145, 0.1141], ["O", 0.4064, 0.75, 0.3826], ["O", 0.1859, 0.5691, 0.7572], ["Al", 0.3205, 0.337, 0.4832], ["Mg", 0.1652, 0.7878, 0.0715], ["O", 0.1611, 0.7892, 0.3708], ["Al", 0.3995, 0.9844, 0.1101], ["Al", 0.0189, 0.8173, 0.3113], ["Al", 0.3291, 0.8479, 0.8492], ["O", 0.8769, 0.471, 0.5322], ["O", 0.8324, 0.2876, 0.0989], ["O", 0.2779, 0.7294, 0.935], ["O", 0.908, 0.8344, 0.4233], ["Mg", 0.5599, 0.929, 0.8973], ["O", 0.2534, 0.6436, 0.2122], ["O", 0.2213, 0.489, 0.0222], ["Al", 0.9144, 0.968, 0.5079], ["Al", 0.4149, 0.134, 0.3675], ["O", 0.1524, 0.9502, 0.5469], ["Al", 0.4888, 0.2222, 0.6589], ["Al", 0.167, 0.4116, 0.7267], ["O", 0.3906, 0.9742, 0.9444], ["O", 0.545, 0.8842, 0.5715], ["O", 0.8713, 0.7033, 0.8398], ["Al", 0.1487, 0.6747, 0.6433], ["O", 0.7745, 0.0151, 0.1663], ["O", 0.1136, 0.9107, 0.9298], ["O", 0.4611, 0.2865, 0.321], ["O", 0.5594, 0.0644, 0.3676], ["O", 0.6393, 0.7801, 0.9504], ["O", 0.0712, 0.1027, 0.7734], ["O", 0.5982, 0.2128, 0.1392], ["O", 0.0251, 0.3376, 0.4159], ["Al", 0.6941, 0.4716, 0.8537], ["Al", 0.0878, 0.0649, 0.9279], ["Al", 0.3887, 0.637, 0.497], ["O", 0.0463, 0.3137, 0.0083], ["Al", 0.32, 0.0903, 0.8559], ["O", 0.8755, 0.8994, 0.9381], ["O", 0.7579, 0.0002, 0.4939], ["O", 0.972, 0.0831, 0.0302], ["O", 0.2684, 0.9681, 0.7596], ["O", 0.388, 0.4845, 0.4393], ["O", 0.8357, 0.2271, 0.7888], ["O", 0.2568, 0.3555, 0.8378], ["Al", 0.2681, 0.4853, 0.174], ["Al", 0.8708, 0.6185, 0.2182], ["O", 0.7793, 0.1992, 0.3285], ["Mg", 0.5066, 0.9006, 0.4032], ["Al", 0.9319, 0.1362, 0.7014], ["Al", 0.6556, 0.9871, 0.6181], ["Al", 0.6501, 0.0771, 0.0806], ["Al", 0.7591, 0.7744, 0.4147], ["Al", 0.5632, 0.5322, 0.1313], ["Al", 0.7551, 0.5523, 0.4829], ["O", 0.4764, 0.3798, 0.6879], ["O", 0.6203, 0.4668, 0.4774]]}, "structure_after_r2scan": {"lattice_angstrom": [[11.205, 0.151, 0.197], [0.151, 11.03, -0.087], [0.197, -0.087, 11.227]], "sites_fractional": [["O", 0.1806, 0.466, 0.3116], ["O", 0.6682, 0.8568, 0.3172], ["Al", 0.5357, 0.4256, 0.3692], ["O", 0.8914, 0.2237, 0.5729], ["Al", 0.9089, 0.3949, 0.0132], ["O", 0.7845, 0.6251, 0.3461], ["O", 0.6582, 0.0772, 0.9246], ["Al", 0.865, 0.3636, 0.6597], ["Al", 0.7135, 0.292, 0.2106], ["O", 0.4157, 0.2127, 0.522], ["O", 0.5053, 0.6351, 0.6042], ["O", 0.2125, 0.3917, 0.5692], ["Al", 0.9268, 0.2149, 0.4029], ["Al", 0.1453, 0.6219, 0.3472], ["O", 0.3359, 0.9919, 0.4103], ["Al", 0.7666, 0.8088, 0.8659], ["O", 0.3182, 0.8628, 0.1587], ["Mg", 0.6487, 0.7954, 0.14], ["O", 0.9942, 0.0667, 0.4237], ["Al", 0.0068, 0.7956, 0.8745], ["O", 0.8152, 0.7195, 0.1115], ["O", 0.8593, 0.9889, 0.6542], ["O", 0.3876, 0.2806, 0.9927], ["Al", 0.2676, 0.5733, 0.8976], ["O", 0.5542, 0.9535, 0.103], ["O", 0.3805, 0.1211, 0.1946], ["Al", 0.1399, 0.946, 0.7046], ["O", 0.62, 0.5426, 0.9918], ["O", 0.0114, 0.663, 0.2778], ["O", 0.2456, 0.2257, 0.3846], ["O", 0.0398, 0.6899, 0.9858], ["Al", 0.6812, 0.1974, 0.8253], ["Al", 0.974, 0.2113, 0.1117], ["O", 0.6327, 0.1356, 0.6802], ["O", 0.0261, 0.2092, 0.2497], ["O", 0.4218, 0.5311, 0.8796], ["Al", 0.1411, 0.3086, 0.2954], ["Al", 0.8998, 0.9475, 0.0868], ["O", 0.5166, 0.6775, 0.1752], ["O", 0.2798, 0.7341, 0.5739], ["Al", 0.8951, 0.627, 0.9865], ["O", 0.8423, 0.4815, 0.9078], ["Al", 0.2646, 0.8585, 0.4658], ["Mg", 0.1689, 0.0808, 0.439], ["O", 0.2016, 0.1492, 0.9434], ["O", 0.0791, 0.7978, 0.724], ["Al", 0.2166, 0.3162, 0.9914], ["O", 0.6839, 0.873, 0.7505], ["Al", 0.4185, 0.2755, 0.1504], ["O", 0.4719, 0.7853, 0.8074], ["Al", 0.5834, 0.4941, 0.6472], ["O", 0.4233, 0.4488, 0.1587], ["Al", 0.5355, 0.6524, 0.8957], ["Al", 0.7045, 0.039, 0.3262], ["O", 0.7213, 0.7021, 0.5507], ["O", 0.0993, 0.5971, 0.5104], ["O", 0.4245, 0.1836, 0.7844], ["O", 0.0131, 0.8876, 0.1748], ["O", 0.6303, 0.604, 0.7726], ["O", 0.0201, 0.3966, 0.6901], ["O", 0.606, 0.3318, 0.8769], ["Al", 0.3772, 0.7363, 0.2299], ["Al", 0.5918, 0.7575, 0.6653], ["O", 0.6405, 0.4389, 0.2417], ["O", 0.2363, 0.314, 0.1584], ["O", 0.7229, 0.4211, 0.6992], ["Al", 0.0477, 0.4432, 0.5302], ["Al", 0.4362, 0.3544, 0.8545], ["O", 0.9192, 0.5145, 0.1117], ["O", 0.4031, 0.759, 0.3881], ["O", 0.1896, 0.5716, 0.7549], ["Al", 0.327, 0.3406, 0.467], ["Mg", 0.1604, 0.7896, 0.0702], ["O", 0.1597, 0.7922, 0.3723], ["Al", 0.3996, 0.9859, 0.1151], ["Al", 0.0206, 0.8201, 0.3112], ["Al", 0.3328, 0.849, 0.8609], ["O", 0.8849, 0.4745, 0.5375], ["O", 0.8316, 0.2886, 0.1016], ["O", 0.2793, 0.7279, 0.9395], ["O", 0.9049, 0.8353, 0.4212], ["Mg", 0.5618, 0.9274, 0.8984], ["O", 0.2567, 0.6411, 0.2156], ["O", 0.2147, 0.4884, 0.0191], ["Al", 0.9001, 0.9736, 0.5017], ["Al", 0.4094, 0.1375, 0.3608], ["O", 0.1574, 0.9524, 0.5533], ["Al", 0.4946, 0.2197, 0.6501], ["Al", 0.1731, 0.4127, 0.7207], ["O", 0.3896, 0.9778, 0.952], ["O", 0.5633, 0.8918, 0.5758], ["O", 0.8766, 0.6985, 0.8406], ["Al", 0.1495, 0.6741, 0.6415], ["O", 0.7698, 0.0187, 0.1661], ["O", 0.1147, 0.9069, 0.926], ["O", 0.451, 0.2995, 0.3253], ["O", 0.5542, 0.0683, 0.3523], ["O", 0.6387, 0.7754, 0.9565], ["O", 0.049, 0.0734, 0.7627], ["O", 0.5966, 0.2199, 0.1392], ["O", 0.0294, 0.3343, 0.4185], ["Al", 0.6937, 0.4692, 0.8573], ["Al", 0.0782, 0.0611, 0.9193], ["Al", 0.3973, 0.6439, 0.5022], ["O", 0.0432, 0.3107, 0.0072], ["Al", 0.3282, 0.0963, 0.8624], ["O", 0.8739, 0.8969, 0.9393], ["O", 0.7496, 0.0059, 0.473], ["O", 0.9691, 0.08, 0.0316], ["O", 0.2813, 0.9676, 0.7656], ["O", 0.4, 0.4943, 0.4391], ["O", 0.8347, 0.2296, 0.7966], ["O", 0.2575, 0.3575, 0.8329], ["Al", 0.2643, 0.4827, 0.1673], ["Al", 0.8777, 0.6221, 0.2178], ["O", 0.7787, 0.2059, 0.329], ["Mg", 0.5111, 0.9094, 0.4136], ["Al", 0.9139, 0.1292, 0.6998], ["Al", 0.6846, 0.9856, 0.626], ["Al", 0.6457, 0.0785, 0.0801], ["Al", 0.7568, 0.7753, 0.4138], ["Al", 0.5548, 0.5261, 0.1319], ["Al", 0.7643, 0.5538, 0.4863], ["O", 0.4834, 0.3789, 0.6871], ["O", 0.6337, 0.4635, 0.4863]]}, "run_times": ["r²SCAN and HSE06 on the channel's crystal in our DFT code (8 atoms): 28 s on 16 vCPUs (AMD EPYC).", "melt and quench of the insulator on the channel with PET-MAD, 10 runs (274 atoms): 1,284 to 1,619 s each on 16 vCPUs (AMD EPYC).", "r²SCAN relaxation of the stack in our DFT code, 10 runs (274 atoms): 150 to 341 s each on 16 vCPUs (AMD EPYC, Intel Xeon).", "melt, quench and vibrations of the glass with PET-MAD, on its energy's gradient, 6 runs (125 atoms): 2,507 to 2,859 s each on 4 vCPUs (Intel Xeon).", "r²SCAN relaxation of the glass in our DFT code, 6 runs (125 atoms): 58 to 301 s each on 16 vCPUs (AMD EPYC, Intel Xeon).", "levels of the glass in our DFT code, once with HSE06 and twice with dielectric-dependent PBE0, 6 runs (125 atoms): 125 to 426 s each on 16 vCPUs (AMD EPYC, Intel Xeon)."]}